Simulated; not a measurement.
{"formula": "K4US5", "space_group": "I4", "property": "effective masses", "method": {"name": "r²SCAN+rVV10 without spin–orbit coupling or phonons, as the bare bands' conductivity masses, averaged over each edge's carriers at 300 K", "program": "The DFT code and BoltzTraP2 26.3.1"}, "notes": ["A carrier's mass is the harmonic mean over directions.", "The distance to the next band is the least at one k-point, among the states within 0.1 eV of the edge.", "A density-of-states mass gives the effective density of states at 300 K, and can lie under the conductivity mass where a band isn't parabolic.", "Values are capped at 50 mₑ. A heavier mass is only rough, and the interpolation's noise can make it far too light.", "In reality an actinide's 5f bands are much changed by spin–orbit coupling and by correlation, which are left out, so the figures for any edge that is made of them are only a rough guide.", "Coordinates of k are in the reciprocal axes of the conventional cell.", "The remaining notes are on the crystal's structure and ground state.", "The gap in r²SCAN+rVV10 is typically 20 to 30% too narrow, by our tests.", "With spin–orbit coupling a gap in r²SCAN+rVV10 is usually too narrow, so it needn't be nearer the real one than the gap without."], "caution": "Some of these results are doubtful; see the notes after them.", "values": {"electron_mass_mₑ": "over 50", "electron_masses_by_direction_mₑ": {"in the ab plane": "over 50", "along c": "over 50"}, "electron_density_of_states_mass_mₑ": 38, "effective_density_of_conduction_states_at_300_K_per_cm3": 5.9e+21, "conduction_bottom_at": "zone-boundary point k = (0.5, 0, 0.5)", "distance_to_the_next_conduction_band_eV": 0.14, "hole_mass_mₑ": 6.8, "hole_masses_by_direction_mₑ": {"in the ab plane": 6.7, "along c": 7.0}, "hole_density_of_states_mass_mₑ": 5.9, "effective_density_of_valence_states_at_300_K_per_cm3": 3.6e+20, "valence_top_at": "zone-boundary point k = (1, 0, 0)", "distance_to_the_next_valence_band_eV": 0.36}, "structure": {"cell": {"a": 9.67, "c": 6.06}, "sites": [["K", "8c", 0.0913, 0.3046, 0], ["U", "2a", 0, 0, 0.4755], ["S", "2a", 0, 0, 0.051], ["S", "8c", 0.0832, 0.2455, 0.5011]], "relaxed_in": "r²SCAN+rVV10", "starting_structure": "a calculated one from the Alexandria database"}, "ground_state": {"method": "r²SCAN+rVV10", "program": "dft", "energy_above_hull_meV_per_atom": 62, "magnetic_order": "none"}, "notes_on_the_results": {"notes": ["The conduction band comes within 0.02 eV of its bottom at the zone-boundary point k = (1, 0, 0) too.", "Electrons, whose edge lies at the zone-boundary point k = (0.5, 0, 0.5): 1800 mₑ in the ab plane and 570 along c, with a harmonic mean of 1000. Their band comes within 0.02 eV of that edge at the zone-boundary point k = (1, 0, 0), where the gap counts as direct. Their density-of-states mass, with all bands and valleys, is 38.0 mₑ. At the edge's own wavevector, the next band lies 0.14 eV higher. Among the states within 0.1 eV of the edge, that vertical distance is no smaller.", "HSE06 puts a band edge in another valley, so the masses may differ from these."], "on_the_method": {"known_error": "We have no test on bands as narrow as its electrons' and holes', whose masses depend strongly on the functional, and whose real carriers often hop as small polarons."}}, "run_times": {"this_property": ["r²SCAN+rVV10 single point with band energies (10 atoms, 32 k-points, bands at 31 k-points): 39 s on 4 vCPUs (Intel Xeon).", "r²SCAN+rVV10 single point with band energies, 3 runs (10 atoms, 32 k-points): from 27 s (bands at 320 k-points) to 30 s (bands at 173 k-points) on 16 vCPUs (Intel Xeon), summing to 86 s.", "BoltzTraP2, band interpolation and Boltzmann transport (10 atoms, 8 bands, 168 irreducible k-points): 4 s on 4 vCPUs (Intel Xeon).", "Together these used 26 vCPU-minutes."]}}